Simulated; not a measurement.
{"material": "Si₀.₀₆₂₅Ge₀.₉₃₇₅/Si₀.₅₃₁₂₅Ge₀.₃₇₅Sn₀.₀₉₃₇₅ on Ge(001)", "family": "junctions of silicon, germanium and tin", "design": {"substrate": "Ge", "face": "001", "first": "Si0.0625Ge0.9375", "second": "Si0.53125Ge0.375Sn0.09375"}, "junction": "Si₀.₀₆₂₅Ge₀.₉₃₇₅/Si₀.₅₃₁₂₅Ge₀.₃₇₅Sn₀.₀₉₃₇₅ on Ge(001)", "substrate": "Ge", "face": "001", "method": "VASP 6.6.1. Each layer is strained to the substrate's lattice and relaxed in r²SCAN+rVV10. Its band edges are HSE06's, plus the shift that spin–orbit coupling gives the valence edge in r²SCAN. A superlattice of the two, relaxed in r²SCAN, lines them up. An alloy's conduction edge is the centre of its lowest unfolded valley. In both layers, high levels have a lower weight in that centre, which falls to nothing between 1.2 and 1.6 eV above the mean energy of the lower half of the valley's weight. In both layers, the small cell gives only each valley's mean over its equivalent points, which is split as the same strain splits it in the parent crystals, by their HSE06 runs. A parent with no gap, or with no run under this sign of strain, takes a similar crystal's splitting. In group IV, X keeps the small cell's own splitting. An alloy's valence edge comes from the centre of its cell's three top levels, split again by the standard three-band formula, with its parents' calculated splitting under this strain and the cell's own strength of spin–orbit coupling.", "check_against_measurements": {"summary": "Against 19 measured junctions on (001), the barrier for holes missed by 0.10 eV on average, which passed narrowly. Most were measured by only one laboratory each, 17 have pure silicon as one side, and only three differ in tin, by up to 10%. The four barriers for electrons all join silicon to alloys with at most 35% germanium, so those in germanium-rich or tin alloys are unchecked, as are junctions of germanium with its tin alloys, the (110) face and the gaps.", "properties": {"barrier for holes": {"bar": "met", "least_change_taken_as_resolved": "0.2 eV"}, "barrier for electrons": {"bar": "missed, with only four measured junctions against the six needed, though those were 0.05 eV off on average", "least_change_taken_as_resolved": "0.2 eV"}}}, "limits": "The atoms are at rest and the interfaces abrupt. Each layer is taken as coherent and uniform, whether or not it could be grown so. This method's gaps are mostly too small, by up to about 0.3 eV in cubic III–V compounds, 0.5 in cubic II–VI ones and 0.9 in ZnO, so it can close a narrow gap that is really open. Against the centre of the top levels in cells of 256 atoms, in r²SCAN without spin–orbit coupling, an alloy's valence edge was mostly within 0.04 eV, but up to 0.12 too low in alloys of very unlike anions, whose highest, partly localised level lay up to 0.18 above it. The small cell also mixes the valleys, so the conduction edge can lie 0.3 eV or more above the cell's lowest level, and is then uncertain by about 0.1. The check against measurements was made without the lower weight of high levels or the parents' splitting of the valleys, so it doesn't test those steps.", "definition": "A barrier is the step in energy that a carrier meets in passing from the first layer into the second, as the mean of the superlattice's two interfaces. For electrons it is the second layer's conduction edge less the first's, and for holes the first layer's valence edge less the second's.", "barriers_eV": {"HSE06": {"electrons": -0.183, "holes": 0.206}, "HSE06 with spin–orbit coupling": {"electrons": -0.183, "holes": 0.233}}, "alignment_as_calculated": "of type II, with electrons in the second layer and holes in the first, whose edges lie 0.58 eV apart, though its smaller barrier is near enough to zero for the method's error to change the type", "first_layer": {"material": "Si0.0625Ge0.9375", "cell": "one special quasirandom structure of 32 atoms", "unstrained_a_by_Vegards_law_A": 5.637, "mean_strain_in_plane_percent": 0.23, "strain_along_growth_axis_percent": -0.19, "mean_tensile_stress_in_plane_GPa": 0.4, "mean_bond_lengths_A": {"Ge–Ge": 2.448, "Si–Ge": 2.409}, "band_gap_eV": {"HSE06": 0.844, "HSE06 with spin–orbit coupling": 0.762}, "HSE06_valleys_above_conduction_edge_eV": {"L": [0.0, 0.0, 0.0, 0.0], "Δ": [0.19, 0.19, 0.15], "Γ": [0.19], "X": [0.37, 0.34, 0.31]}, "splitting_of_top_two_valence_bands_from_its_parents_under_this_strain_eV": 0.021, "small_cells_own_highest_level_above_the_valence_edge_eV": 0.001, "structure_before_relaxing": {"cell_A": [[7.99, 0.0, 0.0], [0.0, 7.99, 0.0], [0.0, 0.0, 11.25]], "symbols": ["Ge", "Si", "Ge", "Ge", "Ge", "Ge", "Ge", "Ge", "Ge", "Ge", "Ge", "Ge", "Ge", "Ge", "Ge", "Ge", "Ge", "Ge", "Ge", "Ge", "Ge", "Ge", "Ge", "Si", "Ge", "Ge", "Ge", "Ge", "Ge", "Ge", "Ge", "Ge"], "positions_A": [[0.0, 0.0, 0.703], [1.998, 0.0, 2.109], [1.998, 1.998, 3.516], [0.0, 1.998, 4.922], [0.0, 0.0, 6.328], [1.998, 0.0, 7.734], [1.998, 1.998, 9.14], [0.0, 1.998, 10.547], [0.0, 3.995, 0.703], [1.998, 3.995, 2.109], [1.998, 5.993, 3.516], [0.0, 5.993, 4.922], [0.0, 3.995, 6.328], [1.998, 3.995, 7.734], [1.998, 5.993, 9.14], [0.0, 5.993, 10.547], [3.995, 0.0, 0.703], [5.993, 0.0, 2.109], [5.993, 1.998, 3.516], [3.995, 1.998, 4.922], [3.995, 0.0, 6.328], [5.993, 0.0, 7.734], [5.993, 1.998, 9.14], [3.995, 1.998, 10.547], [3.995, 3.995, 0.703], [5.993, 3.995, 2.109], [5.993, 5.993, 3.516], [3.995, 5.993, 4.922], [3.995, 3.995, 6.328], [5.993, 3.995, 7.734], [5.993, 5.993, 9.14], [3.995, 5.993, 10.547]]}, "structure_after_relaxing": {"cell_A": [[7.99, 0.0, 0.0], [0.0, 7.99, 0.0], [0.0, 0.0, 11.253]], "symbols": ["Ge", "Si", "Ge", "Ge", "Ge", "Ge", "Ge", "Ge", "Ge", "Ge", "Ge", "Ge", "Ge", "Ge", "Ge", "Ge", "Ge", "Ge", "Ge", "Ge", "Ge", "Ge", "Ge", "Si", "Ge", "Ge", "Ge", "Ge", "Ge", "Ge", "Ge", "Ge"], "positions_A": [[0.028, 0.001, 0.727], [2.002, 0.004, 2.103], [1.998, 1.969, 3.493], [0.005, 1.994, 4.917], [0.0, 0.005, 6.336], [2.002, 0.005, 7.743], [2.026, 1.998, 9.167], [0.004, 1.993, 10.556], [0.0, 3.995, 0.703], [2.002, 3.991, 2.103], [2.003, 6.021, 3.486], [0.005, 5.997, 4.917], [0.004, 3.991, 6.33], [2.002, 3.99, 7.743], [1.998, 5.993, 9.143], [0.004, 5.998, 10.556], [3.967, 0.028, 0.703], [5.988, 0.004, 2.104], [5.993, 1.997, 3.517], [3.99, 1.993, 4.917], [3.995, 0.0, 6.33], [5.989, 0.005, 7.743], [5.965, 1.993, 9.173], [3.991, 1.993, 10.557], [3.994, 3.968, 0.68], [5.988, 3.991, 2.104], [5.989, 5.993, 3.511], [3.991, 5.997, 4.917], [3.991, 3.995, 6.324], [5.988, 3.99, 7.743], [5.992, 5.997, 9.149], [3.991, 5.997, 10.556]]}}, "second_layer": {"material": "Si0.53125Ge0.375Sn0.09375", "cell": "one special quasirandom structure of 32 atoms", "unstrained_a_by_Vegards_law_A": 5.617, "mean_strain_in_plane_percent": 0.59, "strain_along_growth_axis_percent": -0.64, "mean_tensile_stress_in_plane_GPa": 1.1, "mean_bond_lengths_A": {"Ge–Ge": 2.459, "Ge–Sn": 2.584, "Si–Ge": 2.421, "Si–Si": 2.374, "Si–Sn": 2.535, "Sn–Sn": 2.713}, "band_gap_eV": {"HSE06": 0.867, "HSE06 with spin–orbit coupling": 0.813}, "HSE06_valleys_above_conduction_edge_eV": {"Δ": [0.09, 0.09, 0.0], "X": [0.22, 0.21, 0.01], "L": [0.36, 0.36, 0.36, 0.36], "Γ": [1.17]}, "splitting_of_top_two_valence_bands_from_its_parents_under_this_strain_eV": 0.055, "small_cells_own_highest_level_above_the_valence_edge_eV": -0.0, "structure_before_relaxing": {"cell_A": [[7.99, 0.0, 0.0], [0.0, 7.99, 0.0], [0.0, 0.0, 11.172]], "symbols": ["Si", "Si", "Si", "Ge", "Ge", "Si", "Si", "Ge", "Si", "Si", "Si", "Sn", "Si", "Si", "Ge", "Si", "Ge", "Si", "Si", "Ge", "Sn", "Ge", "Ge", "Si", "Si", "Ge", "Sn", "Si", "Ge", "Ge", "Ge", "Si"], "positions_A": [[0.0, 0.0, 0.698], [1.998, 0.0, 2.095], [1.998, 1.998, 3.491], [0.0, 1.998, 4.888], [0.0, 0.0, 6.284], [1.998, 0.0, 7.681], [1.998, 1.998, 9.078], [0.0, 1.998, 10.474], [0.0, 3.995, 0.698], [1.998, 3.995, 2.095], [1.998, 5.993, 3.491], [0.0, 5.993, 4.888], [0.0, 3.995, 6.284], [1.998, 3.995, 7.681], [1.998, 5.993, 9.078], [0.0, 5.993, 10.474], [3.995, 0.0, 0.698], [5.993, 0.0, 2.095], [5.993, 1.998, 3.491], [3.995, 1.998, 4.888], [3.995, 0.0, 6.284], [5.993, 0.0, 7.681], [5.993, 1.998, 9.078], [3.995, 1.998, 10.474], [3.995, 3.995, 0.698], [5.993, 3.995, 2.095], [5.993, 5.993, 3.491], [3.995, 5.993, 4.888], [3.995, 3.995, 6.284], [5.993, 3.995, 7.681], [5.993, 5.993, 9.078], [3.995, 5.993, 10.474]]}, "structure_after_relaxing": {"cell_A": [[7.99, 0.0, 0.0], [0.0, 7.99, 0.0], [0.0, 0.0, 11.162]], "symbols": ["Si", "Si", "Si", "Ge", "Ge", "Si", "Si", "Ge", "Si", "Si", "Si", "Sn", "Si", "Si", "Ge", "Si", "Ge", "Si", "Si", "Ge", "Sn", "Ge", "Ge", "Si", "Si", "Ge", "Sn", "Si", "Ge", "Ge", "Ge", "Si"], "positions_A": [[0.026, -0.002, 0.708], [1.992, 0.008, 2.081], [1.982, 2.017, 3.399], [0.016, 2.029, 4.852], [0.052, 0.123, 6.407], [1.939, 0.053, 7.837], [2.025, 2.014, 9.11], [0.062, 2.014, 10.499], [0.05, 4.005, 0.684], [2.001, 3.984, 2.034], [2.074, 5.968, 3.348], [0.126, 5.976, 4.973], [0.041, 3.88, 6.388], [1.983, 3.932, 7.727], [1.974, 5.971, 9.113], [0.013, 5.983, 10.546], [3.973, 0.04, 0.661], [6.008, 0.123, 1.986], [6.017, 2.0, 3.418], [3.99, 2.074, 4.732], [3.945, -0.007, 6.278], [6.051, 0.01, 7.789], [5.97, 2.022, 9.158], [3.943, 2.029, 10.457], [3.948, 3.965, 0.641], [5.994, 3.876, 1.934], [5.91, 5.996, 3.394], [3.851, 5.895, 4.838], [3.935, 3.987, 6.27], [5.995, 3.982, 7.68], [6.016, 5.967, 9.161], [3.984, 5.969, 10.495]]}}, "superlattice_before_relaxing": {"cell_A": [[7.99, 0.0, 0.0], [0.0, 7.99, 0.0], [0.0, 0.0, 33.623]], "symbols": ["Ge", "Si", "Ge", "Ge", "Ge", "Ge", "Ge", "Ge", "Ge", "Ge", "Ge", "Ge", "Ge", "Ge", "Ge", "Ge", "Ge", "Ge", "Ge", "Ge", "Ge", "Ge", "Ge", "Si", "Ge", "Ge", "Ge", "Ge", "Ge", "Ge", "Ge", "Ge", "Ge", "Si", "Ge", "Ge", "Ge", "Ge", "Ge", "Ge", "Ge", "Ge", "Ge", "Ge", "Ge", "Ge", "Ge", "Ge", "Si", "Si", "Si", "Ge", "Ge", "Si", "Si", "Ge", "Si", "Si", "Si", "Sn", "Si", "Si", "Ge", "Si", "Ge", "Si", "Si", "Ge", "Sn", "Ge", "Ge", "Si", "Si", "Ge", "Sn", "Si", "Ge", "Ge", "Ge", "Si", "Si", "Si", "Si", "Ge", "Si", "Si", "Si", "Sn", "Ge", "Si", "Si", "Ge", "Si", "Ge", "Sn", "Si"], "positions_A": [[0.028, 0.001, 0.727], [2.002, 0.004, 2.103], [1.998, 1.969, 3.493], [0.005, 1.994, 4.917], [0.0, 0.005, 6.336], [2.002, 0.005, 7.743], [2.026, 1.998, 9.167], [0.004, 1.993, 10.556], [0.0, 3.995, 0.703], [2.002, 3.991, 2.103], [2.003, 6.021, 3.486], [0.005, 5.997, 4.917], [0.004, 3.991, 6.33], [2.002, 3.99, 7.743], [1.998, 5.993, 9.143], [0.004, 5.998, 10.556], [3.967, 0.028, 0.703], [5.988, 0.004, 2.104], [5.993, 1.997, 3.517], [3.99, 1.993, 4.917], [3.995, 0.0, 6.33], [5.989, 0.005, 7.743], [5.965, 1.993, 9.173], [3.991, 1.993, 10.557], [3.994, 3.968, 0.68], [5.988, 3.991, 2.104], [5.989, 5.993, 3.511], [3.991, 5.997, 4.917], [3.991, 3.995, 6.324], [5.988, 3.99, 7.743], [5.992, 5.997, 9.149], [3.991, 5.997, 10.556], [0.028, 0.001, 11.98], [2.002, 0.004, 13.356], [1.998, 1.969, 14.746], [0.005, 1.994, 16.17], [0.0, 3.995, 11.956], [2.002, 3.991, 13.356], [2.003, 6.021, 14.739], [0.005, 5.997, 16.17], [3.967, 0.028, 11.956], [5.988, 0.004, 13.356], [5.993, 1.997, 14.77], [3.99, 1.993, 16.169], [3.994, 3.968, 11.933], [5.988, 3.991, 13.356], [5.989, 5.993, 14.764], [3.991, 5.997, 16.169], [0.026, 7.989, 17.587], [1.992, 0.008, 18.96], [1.982, 2.017, 20.278], [0.016, 2.029, 21.731], [0.052, 0.123, 23.286], [1.939, 0.053, 24.716], [2.025, 2.014, 25.989], [0.062, 2.014, 27.379], [0.05, 4.005, 17.563], [2.001, 3.984, 18.913], [2.074, 5.968, 20.227], [0.126, 5.976, 21.853], [0.041, 3.88, 23.268], [1.983, 3.932, 24.606], [1.974, 5.971, 25.992], [0.013, 5.983, 27.425], [3.973, 0.04, 17.54], [6.008, 0.123, 18.866], [6.017, 2.0, 20.298], [3.99, 2.074, 21.611], [3.945, 7.983, 23.157], [6.051, 0.01, 24.668], [5.97, 2.022, 26.037], [3.943, 2.029, 27.336], [3.948, 3.965, 17.52], [5.994, 3.876, 18.813], [5.91, 5.996, 20.273], [3.851, 5.895, 21.717], [3.935, 3.987, 23.15], [5.995, 3.982, 24.559], [6.016, 5.967, 26.041], [3.984, 5.969, 27.375], [0.026, 7.989, 28.749], [1.992, 0.008, 30.122], [1.982, 2.017, 31.44], [0.016, 2.029, 32.893], [0.05, 4.005, 28.725], [2.001, 3.984, 30.075], [2.074, 5.968, 31.39], [0.126, 5.976, 33.015], [3.973, 0.04, 28.702], [6.008, 0.123, 30.028], [6.017, 2.0, 31.46], [3.99, 2.074, 32.774], [3.948, 3.965, 28.683], [5.994, 3.876, 29.975], [5.91, 5.996, 31.435], [3.851, 5.895, 32.88]]}, "superlattice_after_relaxing": {"cell_A": [[7.99, 0.0, 0.0], [0.0, 7.99, 0.0], [0.0, 0.0, 33.623]], "symbols": ["Ge", "Si", "Ge", "Ge", "Ge", "Ge", "Ge", "Ge", "Ge", "Ge", "Ge", "Ge", "Ge", "Ge", "Ge", "Ge", "Ge", "Ge", "Ge", "Ge", "Ge", "Ge", "Ge", "Si", "Ge", "Ge", "Ge", "Ge", "Ge", "Ge", "Ge", "Ge", "Ge", "Si", "Ge", "Ge", "Ge", "Ge", "Ge", "Ge", "Ge", "Ge", "Ge", "Ge", "Ge", "Ge", "Ge", "Ge", "Si", "Si", "Si", "Ge", "Ge", "Si", "Si", "Ge", "Si", "Si", "Si", "Sn", "Si", "Si", "Ge", "Si", "Ge", "Si", "Si", "Ge", "Sn", "Ge", "Ge", "Si", "Si", "Ge", "Sn", "Si", "Ge", "Ge", "Ge", "Si", "Si", "Si", "Si", "Ge", "Si", "Si", "Si", "Sn", "Ge", "Si", "Si", "Ge", "Si", "Ge", "Sn", "Si"], "positions_A": [[0.043, 0.12, 0.773], [2.006, 0.048, 2.135], [2.028, 1.97, 3.555], [-0.015, 1.994, 4.905], [-0.009, 0.005, 6.33], [1.996, 0.001, 7.745], [2.026, 1.998, 9.172], [0.004, 1.993, 10.568], [0.009, 3.871, 0.742], [2.013, 3.942, 2.121], [1.987, 6.016, 3.462], [-0.003, 5.995, 4.905], [-0.005, 3.989, 6.325], [1.995, 3.993, 7.744], [1.994, 5.993, 9.151], [0.001, 5.999, 10.561], [3.923, 0.0, 0.672], [5.96, 0.016, 2.076], [5.951, 1.996, 3.512], [4.001, 1.993, 4.97], [3.997, -0.017, 6.342], [5.989, -0.002, 7.752], [5.965, 1.994, 9.178], [3.993, 1.996, 10.567], [3.959, 3.99, 0.627], [5.956, 3.976, 2.073], [5.989, 5.991, 3.478], [3.986, 5.996, 4.893], [3.993, 4.011, 6.337], [5.99, 3.996, 7.751], [5.996, 5.996, 9.157], [3.996, 5.995, 10.56], [0.024, -0.007, 11.989], [2.008, -0.008, 13.346], [1.991, 1.964, 14.7], [0.049, 1.98, 16.18], [0.0, 4.004, 11.962], [1.999, 4.008, 13.36], [2.012, 6.032, 14.766], [0.017, 6.016, 16.212], [3.977, 0.025, 11.96], [5.99, 0.003, 13.38], [6.011, 1.998, 14.793], [3.961, 2.019, 16.124], [4.002, 3.972, 11.95], [6.001, 3.996, 13.38], [5.993, 5.997, 14.801], [3.993, 5.984, 16.22], [0.029, 8.013, 17.602], [1.993, 0.018, 18.969], [1.982, 2.022, 20.284], [0.02, 2.033, 21.737], [0.052, 0.12, 23.281], [1.936, 0.052, 24.714], [2.02, 2.02, 25.981], [0.062, 2.025, 27.383], [0.061, 3.98, 17.517], [1.998, 3.974, 18.897], [2.071, 5.964, 20.213], [0.13, 5.972, 21.847], [0.044, 3.883, 23.266], [1.982, 3.936, 24.6], [1.972, 5.966, 25.989], [0.014, 5.973, 27.429], [3.986, 0.058, 17.581], [6.02, 0.134, 18.887], [6.027, 2.01, 20.306], [3.993, 2.079, 21.611], [3.943, 7.979, 23.15], [6.052, 0.006, 24.664], [5.971, 2.025, 26.029], [3.941, 2.034, 27.318], [3.954, 3.952, 17.529], [6.013, 3.868, 18.795], [5.918, 5.988, 20.264], [3.852, 5.891, 21.701], [3.935, 3.991, 23.146], [5.998, 3.984, 24.552], [6.019, 5.962, 26.037], [3.984, 5.964, 27.359], [0.031, 7.986, 28.731], [2.002, 0.005, 30.092], [1.999, 1.994, 31.425], [0.007, 1.987, 32.819], [0.05, 4.007, 28.76], [2.031, 3.987, 30.091], [2.112, 5.992, 31.389], [0.121, 5.997, 32.945], [3.97, 0.039, 28.666], [6.001, 0.12, 29.98], [5.99, 1.961, 31.441], [3.982, 1.978, 32.811], [3.949, 3.964, 28.67], [5.968, 3.874, 29.997], [5.88, 6.025, 31.42], [3.861, 6.005, 32.932]]}, "run_times": ["r²SCAN+rVV10 relaxation of a strained layer in VASP, 2 runs (32 atoms): 2,108 to 2,588 s each on 16 vCPUs (Intel Xeon).", "r²SCAN and HSE06 levels of a strained layer in VASP, 2 runs (32 atoms): 1,240 to 4,046 s each on 16 vCPUs (AMD EPYC).", "r²SCAN levels of a strained layer, without and with spin–orbit coupling, in VASP, 2 runs (32 atoms): 503 to 776 s each on 16 vCPUs (AMD EPYC, Intel Xeon).", "r²SCAN relaxation of the superlattice in VASP (96 atoms): 1,501 s on 60 vCPUs (AMD EPYC)."]}